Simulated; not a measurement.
{"formula": "Mg11Pd4Au9", "space_group": "Cmmm", "property": "electric field gradients and quadrupole couplings", "method": {"name": "r²SCAN", "program": "our DFT code", "known_error": "These runs use's own PAW data, which differ from the ground state's."}, "notes": ["The gradients are for atoms at rest. Vzz is the tensor's principal value of largest size. A coupling is the size of eQVzz/h, for the isotope's tabulated quadrupole moment Q (Stone, IAEA, INDC(NDS)-0833, 2021). A site's number counts its element's sites in the structure's order.", "Spin–orbit coupling is left out, which can move the gradients at and beside Au. In our tests it moved some heavy elements' by next to nothing, and Bi's in Bi₂Se₃ by over half."], "caution": "Some of these results are doubtful; see the notes after them.", "structure": {"cell": {"a": 13.529, "b": 19.173, "c": 3.17}, "sites": [["Mg", "2a", 0, 0, 0], ["Mg", "4g", 0.2352, 0, 0], ["Mg", "4i", 0, 0.1807, 0], ["Mg", "4i", 0, 0.3742, 0], ["Mg", "8p", 0.2355, 0.1725, 0], ["Pd", "8q", 0.1621, 0.4159, 0.5], ["Au", "2c", 0.5, 0, 0.5], ["Au", "8q", 0.113, 0.2704, 0.5], ["Au", "8q", 0.1144, 0.0895, 0.5]], "relaxed_in": "r²SCAN", "starting_structure": "a calculated one from the Alexandria database"}, "values": {"sites": {"Mg1": {"Vzz_1e21_V_per_m2": 0.33, "asymmetry": 0.24, "isotope": "25Mg", "quadrupole_coupling_size_MHz": 1.6, "highest_NQR_line_MHz": 0.474}, "Mg2": {"Vzz_1e21_V_per_m2": 0.51, "asymmetry": 0.28, "isotope": "25Mg", "quadrupole_coupling_size_MHz": 2.47, "highest_NQR_line_MHz": 0.731}, "Mg3": {"Vzz_1e21_V_per_m2": -0.2, "asymmetry": 0.58, "isotope": "25Mg", "quadrupole_coupling_size_MHz": 0.966, "highest_NQR_line_MHz": 0.274}, "Mg4": {"Vzz_1e21_V_per_m2": 0.6, "asymmetry": 0.25, "isotope": "25Mg", "quadrupole_coupling_size_MHz": 2.91, "highest_NQR_line_MHz": 0.861}, "Mg5": {"Vzz_1e21_V_per_m2": 0.12, "asymmetry": 0.59, "isotope": "25Mg", "quadrupole_coupling_size_MHz": 0.592, "highest_NQR_line_MHz": 0.168}, "Pd": {"Vzz_1e21_V_per_m2": -3.75, "asymmetry": 0.38, "isotope": "105Pd", "quadrupole_coupling_size_MHz": 59.9, "highest_NQR_line_MHz": 17.5}, "Au1": {"Vzz_1e21_V_per_m2": 16.3, "asymmetry": 0.46, "Vzz_axis": "along c", "isotope": "197Au", "quadrupole_coupling_size_MHz": 216, "highest_NQR_line_MHz": 112}, "Au2": {"Vzz_1e21_V_per_m2": -8.05, "asymmetry": 0.04, "Vzz_axis": "at 37° to its shortest bond (to Mg)", "isotope": "197Au", "quadrupole_coupling_size_MHz": 107, "highest_NQR_line_MHz": 53.3}, "Au3": {"Vzz_1e21_V_per_m2": -10.7, "asymmetry": 0.55, "Vzz_axis": "along a (along its bonds to Au and Pd)", "isotope": "197Au", "quadrupole_coupling_size_MHz": 141, "highest_NQR_line_MHz": 74.2}}}, "ground_state": {"method": "r²SCAN", "program": "our DFT code", "energy_above_hull_meV_per_atom": 43, "magnetic_order": "none"}, "notes_on_the_results": {"notes": ["By Löwdin's projections in our DFT code, Au1's d orbitals hold 9.80 electrons, and dxy + dx²−y² − (dxz + dyz)/2 − dz² is −0.05, with z along the axis of Vzz; Au2's d orbitals hold 9.82 electrons, and dxy + dx²−y² − (dxz + dyz)/2 − dz² is +0.01, with z along the axis of Vzz; Au3's d orbitals hold 9.82 electrons, and dxy + dx²−y² − (dxz + dyz)/2 − dz² is +0.01, with z along the axis of Vzz. These counts move charge from anions to cations, so they compare only between sites with like neighbours, and to about 0.03 electron. A positive imbalance makes Vzz more positive, but uneven p orbitals, which aren't counted, often outweigh it.", "The gradient at Pd is what is left of large parts that cancel. In our repeats of gradients over 0.3 × 10²¹ V/m² that passed our other checks, our DFT code's and VASP's sizes differed by over a quarter at 3 of 36 sites of Pd.", "The gradient at Au1, Au2 and Au3 is less sure than the known error says. Those of linear gold(I) were 11 to 38% too small, and those of square-planar gold(III) up to 1.9 mm/s off, most of all where the measured one is near zero.", "At Mg1, Mg2, Mg3, Mg4, Mg5 and Pd, a coarser mesh of k-points may change the gradient by up to a quarter, or by 0.04 × 10²¹ V/m² where it is small."]}, "run_times": {"this_property": ["Our DFT code, r²SCAN single point with electric field gradients (24 atoms, 480 k-points): 38 s on 16 vCPUs (AMD EPYC).", "Our DFT code, r²SCAN single point with electric field gradients on a coarser k-mesh as a check (24 atoms, 240 k-points): 3.6 min on 4 vCPUs (Intel Xeon).", "Our DFT code, r²SCAN single point (24 atoms, 240 k-points): 46 s on 16 vCPUs (Intel Xeon).", "Together these used 37 vCPU-minutes."]}}